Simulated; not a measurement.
{"property": "formation energy and charge levels of a defect in a 2D semiconductor or insulator", "host": "monolayer WSi₂N₄ (MoSi₂N₄ type (α₁))", "formula": "WSi2N4", "defect": "Re on a site of W", "symbol": "Re_W", "series": ["Atoms on a site of W, in monolayer WSi₂N₄, with what is put in changing", "Monolayers with Re on the site of a cation, with the host changing"], "method": "Plane-wave PAW DFT in our DFT code, on a free-standing monolayer that repeats only in its plane, with no symmetry and no vibrations. r²SCAN+rVV10 made 50 rough relaxations in a cell of 112 sites at one k-point, from different sites, remade bonds, random moves and net spins, and from the lowest neutral shapes among 120 relaxations in the learned potential PET-MAD and in another. r²SCAN+rVV10 relaxed the lowest few at each charge in the main cell of 252 sites at Γ, and HSE06, which has no dispersion here, relaxed the lowest few of those, and each charge's shape at the next. r²SCAN+rVV10 also tried HSE06's lowest. rev-vdW-DF2 relaxed only r²SCAN+rVV10's lowest, or failing that HSE06's. Each of these three functionals has its own lattice, which is held. Forces were brought under 0.025 eV/Å. The charges from −2 to +2 were tried. The screened hybrid is a single point on HSE06's structure. It is r²SCAN with a share of exact exchange that follows the sheet's calculated screening, from 11% at short range to 100% at long range. Spin–orbit coupling is only in the values that name it, which are single points with any moment along the normal. Each listed charge's lowest state in the main cell was tested by our DFT code's search for lower electronic states. A charged cell is corrected to a lone defect by our own form of the dielectric-slab correction (after Komsa and others, Phys. Rev. X 4, 031044), with r²SCAN+rVV10's static polarisabilities and the far atoms' potentials.", "lab_check_and_known_error": "This kind missed its lab check for levels, sites and ionisation energies, and passed it for the type of doping. The levels were measured by tunnelling in Mo and W dichalcogenides on substrates, while these sheets are free, and are themselves uncertain by 0.1 to 0.35 eV. With spin–orbit shifts added, HSE06's one-electron levels missed 21 measured depths by 0.30 eV on average (14% of the gap, against a mark of 10%), mostly by being shallower, and ordered 87% of clearly different pairs rightly. Its charge transition levels missed 12 by 0.29 eV (15%), the screened hybrid's by 0.27 (14%), and both ordered only 55% rightly. HSE06 had the measured type of doping in 24 of 26 cases, and the site, shape or spin in 10 of 14, some of them measured on thicker crystals, and two hosts' ionisation energies missed by 3% on average. Before doubtful measurements were set aside those were 25 of 29, 10 of 15 and, for three hosts, 6%. No formation energy was checked against a measurement. In r²SCAN+rVV10, and mostly in Mo and W dichalcogenides, a cell about twice as large moved formation energies and levels by 0.02 eV on average (under 1% of the mean energy or gap), though a shallow carrier's can move by 0.2. In that functional VASP repeated 49 formation energies to 0.02 eV on average (0.7% of their mean size), and 99 levels to under 0.01 eV (0.3% of the gap). In 59 cases from across this kind, a search with three times the starts found an HSE06 state that was over 0.1 eV lower (4% of a typical gap) at 10 of 195 charges, by up to 0.85 eV, though at none in a Mo or W dichalcogenide.", "definitions": "A defect counts as named while its guests stay near their sites and no other atom leaves its own by most of a bond. Other defects of the same atoms, such as swaps, weren't searched in full. Charge transition levels are thermodynamic, between the lowest shapes and spins found at each charge, and include the weakly screened energy of charging a sheet in vacuum. Of the band gaps, only the screened hybrid's and G₀W₀'s have that energy too, so a level just beyond another method's edge (a negative depth) can be inside a free sheet's gap. The screened hybrid's depths can be a few tenths of an eV too large, as its gap is mostly wider than G₀W₀'s and lacks spin–orbit coupling. A substrate or a dielectric would narrow the gap, and make donors and acceptors shallower. A carrier spreads over the cell if its mean weight on the outer half of the atoms is over 60% of that on all. A charge that is only such a carrier isn't counted, and a method that doesn't hold a charge has no value for its levels. A defect that is positive at mid-gap acts as a donor, and one that is negative as an acceptor, while a neutral one may still be a deep trap. There two charges are given where a level lies within 0.1 eV, and a neutral defect's spread carrier counts as given up. The screening length is 2π times the in-plane polarisability. One-electron levels are Kohn–Sham eigenvalues above that method's valence band, aligned by the far atoms with no charge correction. They're among the ten bands on either side of the last filled one, less those that spread over the cell. Without spin or spin–orbit coupling each holds two electrons. HSE06's solid reservoirs have r²SCAN+rVV10's cells, which are scaled to its own minimum unless they hold layers, chains or molecules. In a limit that is rich in one of the host's elements, the monolayer sets the other's, and no further compound is considered. A method in which the monolayer is unstable against its elements has no such limits. Heights count from the bent sheet, and nearest atoms are in Å from the defect's middle, with z along the normal. Moments are Hirshfeld's. A small v is a vacancy.", "notes": ["HSE06 suits metals poorly, so its formation energies that rest on metallic Re are less sure, though the levels don't rest on that. In HSE06, r²SCAN+rVV10 and rev-vdW-DF2 that metal has a cohesion of about 6.8, 8.0 and 8.1 eV an atom.", "At the charge +2, r²SCAN+rVV10 didn't hold a further hole at the defect.", "At the charge -2, r²SCAN+rVV10 didn't hold a further electron at the defect."], "host_values": {"lattice_constants_Å": {"HSE06": [2.889], "r²SCAN+rVV10": [2.892], "rev-vdW-DF2": [2.907]}, "bonds_in_HSE06_Å": {"Si–N": [1.73, 1.74], "W–N": [2.08]}, "band_gap_eV": {"HSE06": 2.64, "screened hybrid": 3.26, "r²SCAN+rVV10": 2.24, "rev-vdW-DF2": 2.08, "r²SCAN+rVV10 with spin–orbit coupling": 2.23, "G₀W₀ from r²SCAN, on HSE06's structure": 3.07}, "valence_band_from_the_vacuum_eV": {"HSE06": -5.48, "screened hybrid": -5.79, "r²SCAN+rVV10": -5.22, "rev-vdW-DF2": -5.35, "r²SCAN+rVV10 with spin–orbit coupling": -5.22}, "static_screening_length_in_r²SCAN+rVV10_Å": 46.8, "formation_energy_eV_per_formula_unit": {"HSE06": -7.08, "r²SCAN+rVV10": -7.95, "rev-vdW-DF2": -7.24}}, "formation_energy_when_neutral_eV": {"caution": "Some of these results are doubtful; see the notes after them.", "from hcp Re and bcc W": {"HSE06": 2.62, "r²SCAN+rVV10": 2.61, "rev-vdW-DF2": 2.56}, "notes_on_the_results": {"caution": ["The defect overlaps its images, so this value depends on the cell's size. In r²SCAN+rVV10 it moves by +0.21 eV from Γ to the zone's boundary."]}}, "charge_with_the_Fermi_level_at_mid_gap": {"HSE06": "+1", "screened hybrid": "+1", "r²SCAN+rVV10": "+1", "rev-vdW-DF2": "+1"}, "charges_stable_within_the_gap": {"HSE06": [1, 0], "screened hybrid": [1, 0, -1]}, "charge_transition_levels": [{"transition": "(+1/0)", "caution": "Some of these results are doubtful; see the notes after them.", "from_the_vacuum_eV": {"HSE06": -3.54, "screened hybrid": -3.52, "r²SCAN+rVV10": -3.58, "rev-vdW-DF2": -3.83, "r²SCAN+rVV10 with spin–orbit coupling": -3.6}, "above_the_valence_band_eV": {"HSE06": 1.95, "screened hybrid": 2.27, "r²SCAN+rVV10": 1.64, "rev-vdW-DF2": 1.51, "r²SCAN+rVV10 with spin–orbit coupling": 1.62}, "below_the_conduction_band_eV": {"HSE06": 0.69, "screened hybrid": 0.99, "r²SCAN+rVV10": 0.6, "rev-vdW-DF2": 0.56, "r²SCAN+rVV10 with spin–orbit coupling": 0.61}, "notes_on_the_results": {"caution": ["The defect overlaps its images, so this value depends on the cell's size. In r²SCAN+rVV10 it moves by +0.21 eV from Γ to the zone's boundary."]}}, {"transition": "(0/-1)", "caution": "Some of these results are doubtful; see the notes after them.", "from_the_vacuum_eV": {"HSE06": -2.73, "screened hybrid": -2.71}, "above_the_valence_band_eV": {"HSE06": 2.75, "screened hybrid": 3.09}, "below_the_conduction_band_eV": {"HSE06": -0.11, "screened hybrid": 0.17}, "notes_on_the_results": {"caution": ["The defect overlaps its images, so this value depends on the cell's size."]}}], "agreement_of_the_methods": "HSE06, r²SCAN+rVV10 and rev-vdW-DF2 agree on the sign of the formation energy from the elements, and span 0.06 eV, or 2% of the largest. HSE06, screened hybrid, r²SCAN+rVV10 and rev-vdW-DF2 agree on its charge at mid-gap. From the vacuum, the 4 functionals' (+1/0) levels span 0.31 eV, or 12% of HSE06's gap. From the vacuum, the 2 functionals' (0/-1) levels span 0.02 eV, or 1% of HSE06's gap.", "states": [{"charge": 1, "method": "HSE06", "net_spin_μB": 0, "structure": "One Re lies on a site of W, with 6 N at 2.07 Å and 6 W at 2.89 Å.", "Bader_charges_e": ["Re +1.60"], "one_electron_levels_in_the_gap_eV": {"HSE06": ["2.36: empty, 61% on W, 26% on N, 11% on Re"], "r²SCAN+rVV10 with spin–orbit coupling": ["1.92 (×2): empty", "2.23 (×2): empty"]}, "charge_correction_eV": 1.11, "nearest_atoms": ["Re 0.00 0.00 0.00", "N 0.00 1.66 1.24", "N 0.00 1.66 -1.24", "N 1.44 -0.83 1.24", "N -1.44 -0.83 1.24", "N -1.44 -0.83 -1.24", "N 1.44 -0.83 -1.24", "W -1.44 2.50 0.00", "W 1.45 -2.50 0.00", "W 2.89 -0.01 0.00", "W 1.44 2.50 0.00", "W -2.89 -0.01 0.00", "W -1.45 -2.50 0.00"]}, {"charge": 0, "method": "HSE06", "net_spin_μB": 1, "structure": "One Re lies on a site of W, with 6 N at 2.07 Å and 6 W at 2.90 Å.", "largest_moments_μB": ["Re 0.20"], "Bader_charges_e": ["Re +1.62"], "one_electron_levels_in_the_gap_eV": {"HSE06": ["2.14: up, filled, 57% on W, 27% on N, 14% on Re"], "r²SCAN+rVV10 with spin–orbit coupling": ["1.95: filled", "2.11: empty"]}, "nearest_atoms": ["Re 0.00 0.00 0.00", "N 0.00 1.67 1.23", "N 0.00 1.67 -1.23", "N 1.44 -0.83 1.23", "N -1.44 -0.83 1.23", "N -1.44 -0.83 -1.23", "N 1.44 -0.83 -1.23", "W -1.45 2.51 0.00", "W -2.90 0.00 0.00", "W 1.45 -2.51 0.00", "W 2.90 0.00 0.00", "W 1.45 2.51 0.00", "W -1.45 -2.51 0.00"]}, {"charge": -1, "method": "HSE06", "net_spin_μB": 0, "structure": "One Re lies on a site of W, with 6 N at 2.07 Å and 6 W at 2.90 Å.", "Bader_charges_e": ["Re +1.61"], "one_electron_levels_in_the_gap_eV": {"HSE06": ["2.32: filled, 60% on W, 27% on N, 12% on Re"]}, "charge_correction_eV": 1.04, "nearest_atoms": ["Re 0.00 0.00 0.00", "N 0.00 1.67 1.22", "N 0.00 1.67 -1.22", "N 1.45 -0.84 1.22", "N 1.45 -0.84 -1.22", "N -1.45 -0.84 1.22", "N -1.45 -0.84 -1.22", "W -1.46 2.51 0.00", "W -2.90 0.01 0.00", "W 1.45 -2.52 0.00", "W 2.90 0.01 0.00", "W 1.46 2.51 0.00", "W -1.45 -2.52 0.00"]}], "run_times": ["r²SCAN+rVV10 single point in our DFT code (112 atoms): 21 s on 4 vCPUs (AMD EPYC).", "r²SCAN+rVV10 rough relaxations of the search, up to eight in turn, in our DFT code, 14 runs (112 atoms): 65 to 6,193 s each on 4 vCPUs (AMD EPYC, Intel Xeon).", "relaxations with a learned potential, and not DFT (112 atoms): 8 s on one shared H100.", "relaxations with the learned potential PET-MAD, and not DFT (112 atoms): 363 s on 16 vCPUs (AMD EPYC).", "r²SCAN+rVV10 single point in our DFT code, 4 runs (252 atoms): 49 to 703 s each on 16 vCPUs (AMD EPYC, Intel Xeon).", "r²SCAN+rVV10 relaxation in our DFT code, 7 runs (252 atoms): 172 to 1,182 s each on 16 vCPUs (AMD EPYC, Intel Xeon).", "HSE06 single point in our DFT code (252 atoms): 15 s on one H200.", "HSE06 relaxation in our DFT code, 4 runs (252 atoms): 15 to 30 s each on one H100.", "HSE06 search for a lower electronic state in our DFT code, 3 runs (252 atoms): 53 to 89 s each on one H100.", "r²SCAN+rVV10 search for a lower electronic state in our DFT code, 2 runs (252 atoms): 486 to 490 s each on 16 vCPUs (AMD EPYC 9755, Intel Xeon).", "screened hybrid single point in our DFT code (252 atoms): 31 s on one H200.", "screened hybrid single point with a search for a lower electronic state in our DFT code, 3 runs (252 atoms): 57 to 153 s each on one H100.", "rev-vdW-DF2 single point in our DFT code (252 atoms): 57 s on 16 vCPUs (AMD EPYC).", "rev-vdW-DF2 relaxation with a search for a lower electronic state in our DFT code, 3 runs (252 atoms): 94 to 260 s each on 16 vCPUs (AMD EPYC, Intel Xeon).", "r²SCAN+rVV10 spin–orbit single point in our DFT code (252 atoms): 18 s on one H200.", "r²SCAN+rVV10 spin–orbit single point with a search for a lower electronic state in our DFT code, 2 runs (252 atoms): 26 to 54 s each on one H100."]}